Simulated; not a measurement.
{"formula": "AuSb", "space_group": "Fm-3m", "property": "Bader charges", "method": {"name": "r²SCAN, with Bader's analysis of the density", "program": "our DFT code", "known_error": "In our tests on over 100 crystals, our DFT code's and VASP's mean charges of an element differed by 0.01 e in the median, and by about 0.3 e at most, in perchlorates, where our DFT code's match a calculation with all the electrons."}, "notes": ["A Bader charge is not an oxidation state: in a salt it's usually smaller, and in an alloy it also counts how the atoms share the space.", "Our own script averages the atoms' charges, and gives any maximum of the density on a bond between two like atoms of a non-metal or metalloid to those atoms.", "Electrons between the atoms, as in an electride, count as an atom's unless the density has a maximum there.", "The values leave out spin–orbit coupling."], "values": {"mean_charges_e": {"Au": -0.57, "Sb": 0.57}, "mean_basin_volumes_Å3": {"Au": 23.8, "Sb": 22.5}}, "structure": {"cell": {"a": 5.7}, "sites": [["Au", "4a", 0, 0, 0], ["Sb", "4b", 0.5, 0.5, 0.5]], "relaxed_in": "r²SCAN", "starting_structure": "a calculated one, made by putting other elements into a structure from the Materials Project or the Crystallography Open Database and relaxing it with the learned potential PET-OMat"}, "ground_state": {"method": "r²SCAN", "program": "our DFT code", "energy_above_hull_meV_per_atom": 27, "magnetic_order": "none"}, "run_times": {"this_property": ["Our DFT code, r²SCAN single point with Bader charges (2 atoms, 17×17×17 k-mesh): 7 s on 4 vCPUs (Intel Xeon)."]}}